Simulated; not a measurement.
{"series": "The 180° wall on (110), in PbTiO₃, a bulk crystal with a and b held at SrTiO₃'s measured lattice constant (doi:10.1007/s002690000103) and c relaxed, as in an epitaxial film, with a defect at (0.5, 0.5, 0.5) of the non-polar parent's cell, in a supercell of 220 sites", "what_changes": "the defect", "about": "These values are gathered from the members' own records, and the series may have further members that aren't given here. A pair of members is compared in the methods that have both. The methods disagree on it if two put it in opposite orders, each by more than any stated margin, and it's otherwise too close to tell if one is within that margin. Signs are counted likewise. A percentage is null where the mean size is within the margin. Agreement between methods doesn't show that they're right.", "quantities": [{"quantity": "the defect's binding energy to the wall, in eV", "methods_and_checks": ["Plane-wave PAW DFT at 0 K in the DFT code. The structures are r²SCAN+rVV10's, and the other methods are single points on those. No measured binding energy was found. In cells of 1.5 to 2.25 times the area, those of 54 cases in wurtzites changed on average by 7% of their mean size (one more took another form), three in PbTiO₃ by 27% and nine in HfO₂ by 23%."], "members": [{"member": "Fe in place of Ti, with a charge of −1", "r²SCAN+rVV10": 0.026, "r²SCAN": 0.027, "PBEsol": 0.017, "LDA": 0.02, "HSE06": 0.034}, {"member": "Nb in place of Ti, with a charge of +1", "r²SCAN+rVV10": 0.059, "r²SCAN": 0.061, "PBEsol": 0.054, "LDA": 0.065, "HSE06": 0.069}, {"member": "Zr in place of Ti, neutral", "r²SCAN+rVV10": 0.088, "r²SCAN": 0.091, "PBEsol": 0.077, "LDA": 0.098, "HSE06": 0.105}], "agreement": {"margin": 0.02, "all methods": {"on_each_member's_sign": {"agree": 2, "disagree": 0, "too_close_to_tell": 1}, "on_each_pair's_order": {"agree": 3, "disagree": 0}}, "r²SCAN against r²SCAN+rVV10": {"on_each_member's_sign": {"agree": 3, "disagree": 0}, "on_each_pair's_order": {"agree": 3, "disagree": 0}, "mean_difference": 0.002, "mean_absolute_difference_as_percent_of_the_mean_size": 3.5, "mean_absolute_difference_in_changes_between_members_as_percent_of_their_mean_size": 3.2}, "PBEsol against r²SCAN+rVV10": {"on_each_member's_sign": {"agree": 2, "disagree": 0, "too_close_to_tell": 1}, "on_each_pair's_order": {"agree": 3, "disagree": 0}, "mean_difference": -0.00833, "mean_absolute_difference_as_percent_of_the_mean_size": 14.5, "mean_absolute_difference_in_changes_between_members_as_percent_of_their_mean_size": 9.7}, "LDA against r²SCAN+rVV10": {"on_each_member's_sign": {"agree": 2, "disagree": 0, "too_close_to_tell": 1}, "on_each_pair's_order": {"agree": 3, "disagree": 0}, "mean_difference": 0.00333, "mean_absolute_difference_as_percent_of_the_mean_size": 12.7, "mean_absolute_difference_in_changes_between_members_as_percent_of_their_mean_size": 25.8}, "HSE06 against r²SCAN+rVV10": {"on_each_member's_sign": {"agree": 3, "disagree": 0}, "on_each_pair's_order": {"agree": 3, "disagree": 0}, "mean_difference": 0.0117, "mean_absolute_difference_as_percent_of_the_mean_size": 20.2, "mean_absolute_difference_in_changes_between_members_as_percent_of_their_mean_size": 14.5}}}, {"quantity": "the barrier of the step through the defect, as the mean of its two directions, less the clean wall's, in eV", "methods_and_checks": ["Plane-wave PAW DFT at 0 K in the DFT code. The structures are r²SCAN+rVV10's, and the other methods are single points on those. These barriers are for a periodic cell, and none has been checked against a measurement. In AlN eight defects' effects on one changed by 100% of their mean size, on average, in a cell of twice the area."], "members": [{"member": "Fe in place of Ti, with a charge of −1", "r²SCAN+rVV10": -0.191, "r²SCAN": -0.197, "PBEsol": -0.175, "LDA": -0.186, "HSE06": -0.246}, {"member": "Nb in place of Ti, with a charge of +1", "r²SCAN+rVV10": -0.039, "r²SCAN": -0.042, "PBEsol": -0.045, "LDA": -0.052, "HSE06": -0.055}, {"member": "Zr in place of Ti, neutral", "r²SCAN+rVV10": -0.226, "r²SCAN": -0.233, "PBEsol": -0.213, "LDA": -0.223, "HSE06": -0.28}], "agreement": {"margin": 0.02, "all methods": {"on_each_member's_sign": {"agree": 3, "disagree": 0}, "on_each_pair's_order": {"agree": 3, "disagree": 0}}, "r²SCAN against r²SCAN+rVV10": {"on_each_member's_sign": {"agree": 3, "disagree": 0}, "on_each_pair's_order": {"agree": 3, "disagree": 0}, "mean_difference": -0.00533, "mean_absolute_difference_as_percent_of_the_mean_size": 3.5, "mean_absolute_difference_in_changes_between_members_as_percent_of_their_mean_size": 2.1}, "PBEsol against r²SCAN+rVV10": {"on_each_member's_sign": {"agree": 3, "disagree": 0}, "on_each_pair's_order": {"agree": 3, "disagree": 0}, "mean_difference": 0.00767, "mean_absolute_difference_as_percent_of_the_mean_size": 7.7, "mean_absolute_difference_in_changes_between_members_as_percent_of_their_mean_size": 11.8}, "LDA against r²SCAN+rVV10": {"on_each_member's_sign": {"agree": 3, "disagree": 0}, "on_each_pair's_order": {"agree": 3, "disagree": 0}, "mean_difference": -0.00167, "mean_absolute_difference_as_percent_of_the_mean_size": 4.6, "mean_absolute_difference_in_changes_between_members_as_percent_of_their_mean_size": 9.6}, "HSE06 against r²SCAN+rVV10": {"on_each_member's_sign": {"agree": 3, "disagree": 0}, "on_each_pair's_order": {"agree": 3, "disagree": 0}, "mean_difference": -0.0417, "mean_absolute_difference_as_percent_of_the_mean_size": 27.4, "mean_absolute_difference_in_changes_between_members_as_percent_of_their_mean_size": 20.9}}}, {"quantity": "the highest climb to pass the defect, in the harder direction, less the clean wall's barrier, in eV", "methods_and_checks": ["Plane-wave PAW DFT at 0 K in the DFT code. The structures are r²SCAN+rVV10's, and the other methods are single points on those. These barriers are for a periodic cell, and none has been checked against a measurement. In AlN eight defects' effects on one changed by 100% of their mean size, on average, in a cell of twice the area."], "members": [{"member": "Fe in place of Ti, with a charge of −1", "r²SCAN+rVV10": 0.026, "r²SCAN": 0.027, "PBEsol": 0.017, "LDA": 0.021, "HSE06": 0.034}, {"member": "Nb in place of Ti, with a charge of +1", "r²SCAN+rVV10": 0.059, "r²SCAN": 0.061, "PBEsol": 0.054, "LDA": 0.065, "HSE06": 0.07}, {"member": "Zr in place of Ti, neutral", "r²SCAN+rVV10": 0.089, "r²SCAN": 0.091, "PBEsol": 0.077, "LDA": 0.098, "HSE06": 0.105}], "agreement": {"margin": 0.02, "all methods": {"on_each_member's_sign": {"agree": 2, "disagree": 0, "too_close_to_tell": 1}, "on_each_pair's_order": {"agree": 3, "disagree": 0}}, "r²SCAN against r²SCAN+rVV10": {"on_each_member's_sign": {"agree": 3, "disagree": 0}, "on_each_pair's_order": {"agree": 3, "disagree": 0}, "mean_difference": 0.00167, "mean_absolute_difference_as_percent_of_the_mean_size": 2.9, "mean_absolute_difference_in_changes_between_members_as_percent_of_their_mean_size": 1.6}, "PBEsol against r²SCAN+rVV10": {"on_each_member's_sign": {"agree": 2, "disagree": 0, "too_close_to_tell": 1}, "on_each_pair's_order": {"agree": 3, "disagree": 0}, "mean_difference": -0.00867, "mean_absolute_difference_as_percent_of_the_mean_size": 14.9, "mean_absolute_difference_in_changes_between_members_as_percent_of_their_mean_size": 11.1}, "LDA against r²SCAN+rVV10": {"on_each_member's_sign": {"agree": 3, "disagree": 0}, "on_each_pair's_order": {"agree": 3, "disagree": 0}, "mean_difference": 0.00333, "mean_absolute_difference_as_percent_of_the_mean_size": 11.5, "mean_absolute_difference_in_changes_between_members_as_percent_of_their_mean_size": 22.2}, "HSE06 against r²SCAN+rVV10": {"on_each_member's_sign": {"agree": 3, "disagree": 0}, "on_each_pair's_order": {"agree": 3, "disagree": 0}, "mean_difference": 0.0117, "mean_absolute_difference_as_percent_of_the_mean_size": 20.1, "mean_absolute_difference_in_changes_between_members_as_percent_of_their_mean_size": 12.7}}}]}